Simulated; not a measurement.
{"material": "Pnma TiB(210) on Fd-3m LaPt₂(111)", "family": "joints between two conductors", "design": {"substrate": "LaPt2", "film": "TiB", "fit": 1}, "method": "One abrupt interface between two stoichiometric slabs in vacuum, at 0 K, with the film strained to the substrate. Indices are on the axes of each space group's standard setting. Each crystal was relaxed beforehand in r²SCAN+rVV10 in VASP. The learned potential PET-MAD ranked its faces and endings, and with D3 chose the arrangement, and but for magnetic metals and some other magnets set the film's thinning and inner displacements and each slab's far face, which DFT holds as they are. r²SCAN+rVV10 in our DFT code (PAW, 480 eV, dipole correction) relaxed up to 6 Å on each side of the interface, and the same atoms of each slab alone, for up to three pairs of endings. The values are those of the pair with the highest work of separation less the cost of its two cuts, which is the potential's less what the bare slabs gain in DFT.", "check_against_measurements": {"summary": "The works were compared with published values for 30 pairs. The 6 pairs of solid elements, whose values rest on estimated surface energies, were 0.27 J/m² off (root mean square), but the 24 of a metal on a carbide, nitride or boride, mostly measured as liquid drops and then raised by 28% (the median by which the solid metals' calculated surface energies exceed their liquids' measured surface tensions), were 1.3 J/m² too high on average, and their differences hardly beat predicting none (1.15 against 1.26 J/m²). The work functions of 41 faces, nearly all of elements, were 0.31 eV off, and 0.11 eV too low on average. Works between other compounds, and the distance, are unchecked. About a fifth of the library was added after this comparison: most of its magnets, ordered alloys and semimetals, every crystal of over 24 atoms, and those with Pr, Nd or a noble gas.", "properties": {"work of separation": {"bar": "missed, with an error in a change of 1.18 J/m², against a bar of 0.45 and 1.44 for predicting no change", "least_change_taken_as_resolved": "1.45 J/m²"}, "contact potential": {"bar": "missed, with an error in a change of 0.41 eV, against a bar of 0.30 and 0.82 for predicting no change", "least_change_taken_as_resolved": "0.45 eV"}}}, "warnings": ["Nothing tests how far the two crystals would react in time, or whether this interface could be grown. Other faces, endings or oxygen contents can give very different values."], "substrate": {"formula": "LaPt2", "space_group": "Fd-3m", "lattice_lengths_A": [7.801, 7.801, 7.801], "face": "(111)", "cells_in_the_ending": 1, "outer_planes_before_relaxing": "Pt, La at 0.6 Å, Pt₃ at 2.3 Å", "on_the_relaxed_bare_face": "each element's outermost atom lies at a depth of 0.0 Å for Pt and 0.3 Å for La", "bare_work_function_eV": 3.87}, "film": {"formula": "TiB", "space_group": "Pnma", "lattice_lengths_A": [6.101, 3.047, 4.554], "face": "(210)", "cells_in_the_ending": 1, "outer_planes_before_relaxing": "Ti₂B₂, Ti₂B₂ at 0.7 Å, Ti₂B₂ at 2.2 Å, Ti₂B₂ at 2.9 Å", "on_the_relaxed_bare_face": "each element's outermost atom lies at a depth of 0.0 Å for B and 0.1 Å for Ti", "note": "The lattice lengths are the unstrained crystal's, and the bare levels the strained film's.", "bare_work_function_eV": 4.29}, "fit": "2 cells of TiB(210) on 3 of LaPt₂(111), with [1-21] along [1-21], in 79.0 Å² and 150 atoms; the film is strained by +4.9% and −4.0% in the plane and −0.2% along its normal", "values": {"work_of_separation_J_per_m2": 3.09, "shortest_distance_across_A": 2.1, "contact_potential_eV": 0.42}, "standard_errors": {}, "definitions": {"work_of_separation_J_per_m2": "The energy to part the interface into two relaxed slabs, with the film still strained.", "shortest_distance_across_A": "The shortest distance between an atom of the substrate and one of the film.", "contact_potential_eV": "The film's work function less the substrate's, on the bare faces that join."}, "search": ["the learned potential PET-MAD, with D3's dispersion, relaxed 30 placings of 3 pairs of endings, and has a work of separation of 3.42 J/m² for this one", "LaPt₂ ends, before relaxing and in one cell of its face, in Pt, La at 0.6 Å, Pt₃ at 2.3 Å", "TiB ends, before relaxing and in one cell of its face, in Ti₂B₂, Ti₂B₂ at 0.7 Å, Ti₂B₂ at 2.2 Å, Ti₂B₂ at 2.9 Å"], "other_endings": ["in the same DFT with LaPt₂ ending in La, Pt at 0.6 Å, La at 1.1 Å, Pt₃ at 2.8 Å, which ranks 0.36 J/m² behind: contact potential +0.88 eV and work of separation 2.81 J/m², with a bare work function of 3.41 eV for LaPt₂ and B–Pt nearest across (its joined cell's furthest atom, of Pt, moved 1.10 Å)"], "bonding": "shortest distance across 2.10 Å (B–Pt, the film's atom first); contacts within 1.17 times their covalent radii and 0.7 Å of both atoms' shortest: B–Pt 5.1 per nm² at 2.10–2.29 Å, Ti–Pt 5.1 per nm² at 2.48–2.70 Å, B–La 5.1 per nm² at 2.75–3.16 Å, Ti–La 6.3 per nm² at 2.99–3.54 Å", "structure": {"cell_A": [[0.0, 9.554, 0.0], [-8.274, -4.777, 0.0], [0.0, 0.0, 40.32]], "symbols": "La Pt Pt Pt La Pt La Pt Pt Pt La Pt La Pt Pt Pt La Pt La Pt Pt Pt La Pt La Pt Pt Pt La Pt La Pt Pt Pt La Pt La Pt Pt Pt La Pt La Pt Pt Pt La Pt La Pt Pt Pt La Pt B B Ti Ti Ti Ti B B B B Ti Ti Ti Ti B B B B Ti Ti Ti Ti B B B B Ti Ti Ti Ti B B B B Ti Ti Ti Ti B B B B Ti Ti Ti Ti B B B B Ti Ti Ti Ti B B B B Ti Ti Ti Ti B B B B Ti Ti Ti Ti B B B B Ti Ti Ti Ti B B B B Ti Ti Ti Ti B B B B Ti Ti Ti Ti B B", "substrate_atoms": 54, "positions_from_the_learned_potential_A": [[-5.52, 3.2, 7.28], [-1.36, 0.79, 8.79], [-4.14, 0.79, 8.78], [-2.75, 3.2, 8.79], [-5.52, 3.19, 10.55], [-2.76, 1.59, 11.05], [-5.52, 0.0, 11.61], [-4.14, 2.39, 13.3], [-6.9, 2.39, 13.3], [-2.76, -0.0, 13.3], [-5.53, 0.0, 15.0], [-5.58, 3.19, 15.53], [-2.76, 1.58, 16.16], [-6.97, 3.93, 17.89], [-4.2, 4.01, 17.71], [-5.51, 1.6, 17.78], [-2.75, 1.88, 19.55], [-5.08, 0.05, 20.02], [-0.01, 3.2, 7.28], [-4.12, 5.57, 8.79], [-6.9, 5.56, 8.78], [-5.51, -1.58, 8.79], [-8.27, -1.59, 10.55], [-5.52, 6.37, 11.05], [-0.0, 0.0, 11.61], [-6.9, -2.39, 13.3], [-1.38, 2.39, 13.3], [-5.52, 4.78, 13.3], [-0.0, 0.0, 15.07], [-8.25, -1.63, 15.55], [-5.54, 6.35, 16.16], [-1.39, 3.99, 17.71], [-6.85, -0.82, 17.79], [-0.02, 1.56, 17.86], [-5.48, -3.05, 19.56], [-0.37, 9.14, 20.28], [-2.76, -1.58, 7.28], [-6.87, 0.79, 8.79], [-1.38, 5.56, 8.78], [-8.27, 3.2, 8.79], [-2.76, -1.59, 10.55], [-0.0, 6.37, 11.05], [-2.76, 4.78, 11.61], [-1.38, 7.17, 13.3], [-4.14, -2.39, 13.3], [0.0, 4.78, 13.3], [-2.76, 4.79, 14.98], [-2.71, -1.55, 15.49], [-8.27, 1.63, 16.2], [-4.12, -0.81, 17.68], [-1.42, -0.8, 17.83], [-2.75, 6.39, 17.66], [-8.16, 1.11, 19.62], [-2.92, 4.92, 19.88], [-4.85, 4.28, 33.04], [-5.67, -0.97, 33.04], [-2.8, 3.21, 32.95], [-5.78, -3.28, 32.95], [-7.04, 3.62, 32.49], [-4.01, 0.59, 32.49], [-4.94, 2.69, 32.37], [-0.11, 0.7, 32.37], [-3.81, 2.4, 31.02], [-4.56, 6.74, 31.02], [-5.85, -0.95, 30.79], [-4.78, 4.45, 30.79], [-6.03, 1.8, 30.4], [-7.08, -3.58, 30.41], [-3.93, 0.84, 30.2], [-7.29, 3.67, 30.2], [-6.9, -1.8, 28.87], [-3.52, 4.93, 28.87], [-4.8, -2.76, 28.67], [-3.74, 2.63, 28.67], [-4.96, -0.01, 28.25], [-6.04, 4.15, 28.25], [-7.01, -3.36, 28.06], [-6.25, 1.86, 28.06], [-5.86, 5.95, 26.74], [-2.48, 3.12, 26.73], [-3.75, 4.99, 26.55], [-6.82, -1.57, 26.55], [-8.06, -4.21, 26.13], [-4.99, 2.35, 26.11], [-5.96, 4.39, 25.92], [-5.21, 0.05, 25.92], [-4.79, 4.15, 24.58], [-5.57, -1.09, 24.59], [-2.7, 3.16, 24.41], [-5.77, 6.17, 24.4], [-6.99, 3.54, 23.97], [-3.95, 0.52, 24.0], [-4.91, 2.59, 23.77], [-0.02, 0.62, 23.82], [-3.73, 2.29, 22.44], [-4.53, 6.67, 22.39], [-5.83, -1.01, 22.27], [-4.71, 4.35, 22.23], [-5.93, 1.74, 21.91], [-7.1, -3.68, 21.98], [-3.9, 0.7, 21.76], [-7.22, 3.55, 21.67], [-0.71, 6.67, 33.04], [-1.53, 1.42, 33.04], [-6.93, 0.82, 32.95], [-1.64, -0.89, 32.95], [-2.9, 6.01, 32.49], [-8.15, -1.79, 32.49], [-0.81, 5.08, 32.37], [-4.25, -1.68, 32.37], [-7.95, 0.01, 31.02], [-0.43, 9.13, 31.02], [-1.72, 1.44, 30.79], [-0.64, 6.84, 30.79], [-1.89, 4.19, 30.4], [-2.94, -1.19, 30.41], [-8.06, -1.55, 30.2], [-3.16, 6.06, 30.2], [-2.76, 0.59, 28.87], [-7.66, 2.54, 28.87], [-0.66, -0.37, 28.67], [-7.88, 0.24, 28.67], [-0.83, 2.38, 28.25], [-1.9, 6.54, 28.25], [-2.87, -0.97, 28.06], [-2.11, 4.25, 28.06], [-1.72, 8.34, 26.74], [-6.62, 0.73, 26.73], [-7.89, 2.6, 26.55], [-2.7, 0.82, 26.56], [-3.92, -1.81, 26.09], [-0.85, 4.73, 26.13], [-1.84, 6.78, 25.93], [-1.07, 2.43, 25.94], [-0.67, 6.52, 24.63], [-1.43, 1.29, 24.63], [-6.84, 0.78, 24.4], [-1.67, 8.55, 24.38], [-2.88, 5.92, 23.95], [-8.08, -1.85, 24.01], [-0.78, 4.97, 23.81], [-4.15, -1.76, 23.73], [-7.94, -0.06, 22.41], [-0.37, 9.02, 22.5], [-1.64, 1.34, 22.38], [-0.62, 6.79, 22.39], [-1.82, 4.08, 21.97], [-2.88, -1.25, 21.67], [-8.02, -1.67, 21.73], [-3.08, 6.0, 21.68]], "relaxed_positions_A": [[-5.52, 3.2, 7.28], [-1.36, 0.79, 8.79], [-4.14, 0.79, 8.78], [-2.75, 3.2, 8.79], [-5.52, 3.19, 10.55], [-2.76, 1.59, 11.05], [-5.52, 0.0, 11.61], [-4.14, 2.39, 13.3], [-6.9, 2.39, 13.3], [-2.76, 0.0, 13.3], [-5.5, -0.0, 15.01], [-5.54, 3.19, 15.54], [-2.72, 1.6, 16.13], [-6.94, 3.92, 17.86], [-4.17, 4.0, 17.72], [-5.48, 1.6, 17.76], [-2.72, 1.84, 19.51], [-5.11, 0.04, 20.0], [-0.01, 3.2, 7.28], [-4.12, 5.57, 8.79], [-6.9, 5.56, 8.78], [-5.51, -1.58, 8.79], [-8.27, -1.59, 10.55], [-5.52, 6.37, 11.05], [-0.0, 0.0, 11.61], [-6.9, -2.39, 13.3], [-1.38, 2.39, 13.3], [-5.52, 4.78, 13.3], [0.0, -0.01, 15.08], [-8.24, -1.63, 15.55], [-5.52, 6.34, 16.15], [-1.35, 4.01, 17.74], [-6.85, -0.82, 17.8], [0.0, 1.57, 17.88], [-5.47, -3.06, 19.54], [-0.26, 9.25, 20.19], [-2.76, -1.58, 7.28], [-6.87, 0.79, 8.79], [-1.38, 5.56, 8.78], [-8.27, 3.2, 8.79], [-2.76, -1.59, 10.55], [-0.0, 6.37, 11.05], [-2.76, 4.78, 11.61], [-1.38, 7.17, 13.3], [-4.14, -2.39, 13.3], [0.0, 4.78, 13.3], [-2.76, 4.79, 14.98], [-2.71, -1.55, 15.48], [-8.27, 1.61, 16.15], [-4.1, -0.81, 17.67], [-1.41, -0.81, 17.81], [-2.75, 6.39, 17.64], [-8.1, 1.24, 19.55], [-2.87, 4.97, 19.89], [-4.86, 4.28, 33.05], [-5.68, -0.97, 33.05], [-2.81, 3.21, 32.97], [-5.79, -3.28, 32.97], [-7.05, 3.62, 32.5], [-4.02, 0.59, 32.5], [-4.96, 2.69, 32.38], [-0.12, 0.7, 32.38], [-3.82, 2.4, 31.03], [-4.58, 6.74, 31.03], [-5.87, -0.95, 30.8], [-4.8, 4.45, 30.8], [-6.04, 1.8, 30.42], [-7.09, -3.58, 30.42], [-3.94, 0.84, 30.21], [-7.31, 3.67, 30.21], [-6.91, -1.8, 28.89], [-3.53, 4.92, 28.89], [-4.81, -2.76, 28.69], [-3.75, 2.63, 28.69], [-4.98, -0.01, 28.26], [-6.05, 4.15, 28.27], [-7.03, -3.36, 28.07], [-6.26, 1.86, 28.07], [-5.87, 5.95, 26.75], [-2.49, 3.12, 26.75], [-3.77, 5.0, 26.56], [-6.85, -1.57, 26.56], [-8.09, -4.21, 26.15], [-5.0, 2.35, 26.14], [-5.98, 4.39, 25.92], [-5.22, 0.05, 25.92], [-4.81, 4.14, 24.59], [-5.59, -1.09, 24.59], [-2.71, 3.15, 24.4], [-5.79, 6.16, 24.4], [-7.01, 3.52, 23.95], [-3.97, 0.5, 23.98], [-4.91, 2.58, 23.79], [-0.04, 0.61, 23.81], [-3.74, 2.28, 22.47], [-4.57, 6.65, 22.41], [-5.84, -1.01, 22.25], [-4.73, 4.34, 22.24], [-5.97, 1.72, 21.93], [-7.1, -3.66, 21.97], [-3.9, 0.72, 21.73], [-7.24, 3.52, 21.67], [-0.72, 6.67, 33.05], [-1.55, 1.41, 33.05], [-6.95, 0.82, 32.97], [-1.66, -0.9, 32.97], [-2.92, 6.0, 32.5], [-8.16, -1.8, 32.5], [-0.82, 5.08, 32.38], [-4.26, -1.69, 32.38], [-7.96, 0.01, 31.03], [-0.44, 9.12, 31.03], [-1.73, 1.44, 30.8], [-0.66, 6.84, 30.8], [-1.9, 4.19, 30.42], [-2.95, -1.19, 30.42], [-8.08, -1.55, 30.21], [-3.17, 6.06, 30.21], [-2.78, 0.58, 28.89], [-7.67, 2.54, 28.89], [-0.67, -0.37, 28.69], [-7.89, 0.24, 28.69], [-0.84, 2.38, 28.26], [-1.92, 6.54, 28.27], [-2.89, -0.98, 28.07], [-2.13, 4.24, 28.07], [-1.73, 8.34, 26.75], [-6.63, 0.73, 26.75], [-7.9, 2.61, 26.57], [-2.72, 0.82, 26.57], [-3.95, -1.82, 26.12], [-0.87, 4.74, 26.14], [-1.85, 6.78, 25.93], [-1.08, 2.43, 25.94], [-0.68, 6.53, 24.62], [-1.44, 1.29, 24.63], [-6.85, 0.78, 24.4], [-1.68, 8.55, 24.38], [-2.9, 5.92, 23.96], [-8.1, -1.86, 24.0], [-0.78, 4.97, 23.81], [-4.19, -1.77, 23.73], [-7.93, -0.06, 22.43], [-0.39, 9.01, 22.47], [-1.65, 1.35, 22.35], [-0.67, 6.77, 22.35], [-1.84, 4.09, 21.96], [-2.92, -1.25, 21.7], [-8.04, -1.67, 21.73], [-3.1, 6.0, 21.71]], "largest_force_eV_per_A": 0.025}, "run_times": ["structure search with the learned potential PET-MAD and D3 (150 atoms): 309 s on 16 vCPUs (AMD EPYC).", "r²SCAN+rVV10 relaxation of a slab in our DFT code, 4 runs (54 to 150 atoms): 92 to 320 s each on 16 vCPUs (AMD EPYC, Intel Xeon).", "r²SCAN+rVV10 single point of a slab in our DFT code, 4 runs (54 to 150 atoms): 66 to 337 s each on 16 vCPUs (AMD EPYC).", "r²SCAN+rVV10 relaxation of a slab in our DFT code (54 atoms): 165 s on 16 vCPUs (AMD EPYC).", "r²SCAN+rVV10 single point of a slab in our DFT code (54 atoms): 224 s on 16 vCPUs (AMD EPYC)."]}